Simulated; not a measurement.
{"formula": "HfCoCuIn", "space_group": "F-43m", "property": "Bader charges", "method": {"name": "r²SCAN, with Bader's analysis of the density", "program": "our DFT code", "known_error": "In our tests on over 100 crystals, our DFT code's and VASP's mean charges of an element differed by 0.01 e in the median, and by about 0.3 e at most, in perchlorates, where our DFT code's match a calculation with all the electrons."}, "notes": ["A Bader charge is not an oxidation state: in a salt it's usually smaller, and in an alloy it also counts how the atoms share the space.", "Our own script averages the atoms' charges, and gives any maximum of the density on a bond between two like atoms of a non-metal or metalloid to those atoms.", "Electrons between the atoms, as in an electride, count as an atom's unless the density has a maximum there.", "The values leave out spin–orbit coupling.", "The remaining notes are on the crystal's structure and ground state.", "r²SCAN puts the magnetic metals Cr, Fe and Co too low in energy beside many of their compounds, so one that has been made can seem unstable, most of all where that element is among its competing phases.", "r²SCAN can give a metal moments that are too large, or that the real one lacks, and can choose the wrong order."], "caution": "The crystal's structure or ground state is in some doubt; see the notes after the results.", "values": {"mean_charges_e": {"Hf": 1.44, "Co": -0.75, "Cu": -0.66, "In": -0.02}, "mean_basin_volumes_Å3": {"Hf": 14.2, "Co": 15.8, "Cu": 15.1, "In": 17.9}}, "structure": {"cell": {"a": 6.318}, "sites": [["Hf", "4a", 0, 0, 0], ["Co", "4c", 0.25, 0.25, 0.25], ["Cu", "4d", 0.75, 0.75, 0.75], ["In", "4b", 0.5, 0.5, 0.5]], "relaxed_in": "r²SCAN", "starting_structure": "a calculated one from the Open Quantum Materials Database"}, "ground_state": {"method": "r²SCAN", "program": "our DFT code", "energy_above_hull_meV_per_atom": 39, "magnetic_order": "antiferromagnetic"}, "notes_on_the_results": {"notes": ["The remaining notes are on the crystal's structure and ground state.", "In its magnetic order, a distortion strains the crystal by up to 0.3% and shifts atoms by up to 0.01 Å, which is averaged out in the structure that is given."]}, "run_times": {"this_property": ["Our DFT code, r²SCAN single point with Bader charges (8 atoms, 864 k-points, spin-polarised): 35 s on 16 vCPUs (AMD EPYC)."]}}